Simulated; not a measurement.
{"material": "amorphous SiO₂/largely crystalline HfO₂ with an oxide layer of 75% Ti and 25% W", "family": "dipole layers between amorphous silica and largely crystalline hafnia", "design": {"dopant": "W", "codopant": "Ti", "share": 75}, "added_cations_1e14_per_cm2": {"Ti": 5.44, "W": 1.81}, "method": "Learned potentials made this structure. NEP89 quenched the two films, and PET-MAD relaxed them, and then, with every mass set to 25 u, melted the middle of the stack at 5000 K, held it at 3200 K for 4.5 ps, cooled it to 1400 K in 9 ps and then to 100 K, and relaxed it. r²SCAN at 500 eV (PAW, Γ point, dipole correction) then relaxed it for up to 12 steps, towards 0.12 eV/Å. Atoms tagged 0 stayed where the potentials put them, and those tagged 2 moved as one body. The undoped stacks' and crystalline oxides' values were calculated beforehand in the DFT code, with the same PAW files. A threshold shift is the vacuum step of a blank, which is the same stack with a layer of HfO₂, less this stack's.", "check_against_measurements": "This method missed its check: for six elements, differences between mean shifts were 0.32 V off, where 0.25 was allowed and predicting no change gives 0.44. That supports a large change's direction, and not its size. The other quantities are unchecked. Measured with Ti alone, in other stacks: about +0.25 V for 1 nm of its oxide (Maeng et al., Applied Physics Letters 96, 082905, 2010). No measured shift was compared for W.", "limits": "There is no silicon channel, gate metal or fixed charge, and the layer was put at the interface by hand. The potentials have no explicit long-range electrostatics. PET-MAD's energies favour large dipoles more than r²SCAN's do, so it probably exaggerates differences between layers. The slab's free faces can set its gap. The melt's height is fixed by an assumed volume for each oxide, which the added thickness mostly repeats.", "note": "This is one small glass. Its step scatters from glass to glass by 0.6 to 1.2 V, depending on the layer, so only the mean of many is a prediction. A state's shares are as the DFT code divides it among the atoms, and another division would give other shares.", "zero_of_the_shifts": "The blank only adds HfO₂ to HfO₂, which should shift nothing, yet its vacuum step lies 0.26 ± 0.05 V from that of the stack with no layer, for an unknown cause. So the zero of these shifts is unsure by about that much, and those from the blank were mostly more negative than the measured ones. This layer's mean shift is negative from the blank and positive from the stack with no layer, so the calculation doesn't show which way it moves a threshold.", "threshold_shift_of_all_cells_V": {"mean": -0.244, "standard_error": 0.078, "cells": 125, "mean_from_the_stack_with_no_layer": 0.011}, "r2SCAN": {"vacuum_step_hafnia_less_silica_eV": -1.451, "slab_gap_eV": 2.928, "highest_filled_state_shares": {"Si": 0.0, "O": 0.95, "Hf": 0.05, "Ti": 0.0, "W": 0.0}, "lowest_empty_state_shares": {"Si": 0.0, "O": 0.36, "Hf": 0.03, "Ti": 0.1, "W": 0.51}, "threshold_shift_V": 0.055, "largest_force_left_eV_per_angstrom": 0.111, "dopants": {"Ti": {"effective_coordination_number": 4.12, "oxygen_bond_angstrom": 1.839, "share_of_its_oxygens_on_Si": 0.35, "share_of_its_oxygens_on_Hf": 0.52}, "W": {"effective_coordination_number": 4.56, "oxygen_bond_angstrom": 1.848, "share_of_its_oxygens_on_Si": 0.0, "share_of_its_oxygens_on_Hf": 0.67}}, "Si_O_Si_bridges": 44, "oxygens_on_one_Si": 8, "O_O_bonds": 0}, "structure_from_the_learned_potentials": {"cell_angstrom": [10.5, 10.5, 29.0], "elements": "Si O O Si O O O O O O O O O O Si O O O O Si O Si O Si O O O Si O O Si O Si Si O O O O O Si O O Si Si Si Si Si O O O O O O Si Si O O O Si Si Si Si O O O O O O Si Si O O O O Hf O O Hf Hf O O Hf O O O O O Hf Hf O O Hf Hf O O Hf O O O O O Hf O O O Hf Hf Hf O O Hf O O O Hf O O O O O O O O Hf O Hf Hf Hf Hf O O O O O O O O Hf Hf Hf Hf O O O O O O O Ti O O O O Ti Ti Ti O O O O O W W O Ti O O Ti O O", "tags": "10011111001101001000000010101101100110010001010000011001001111001111100122122122222111111222112121112121222112121222112211221121211122121222111111111111111111111111111111", "positions_angstrom": [[5.499, 5.113, 9.654], [6.033, 1.217, 6.084], [3.886, 8.082, 8.4], [3.262, 3.304, 10.704], [2.188, 10.4, 10.719], [0.387, 6.208, 11.826], [10.488, 0.087, 9.373], [7.025, 4.773, 9.98], [4.447, 2.524, 7.81], [1.002, 2.716, 5.047], [3.368, 2.246, 11.935], [7.137, 2.05, 10.458], [8.086, 0.843, 7.77], [1.462, 8.158, 9.508], [3.244, 1.565, 8.34], [6.092, 9.52, 7.616], [2.384, 4.652, 10.884], [9.304, 9.105, 7.819], [6.905, 5.936, 5.812], [1.547, 9.244, 5.651], [5.449, 5.414, 8.063], [9.769, 4.477, 8.28], [0.288, 3.91, 7.18], [2.596, 6.413, 5.774], [6.606, 0.08, 12.123], [10.462, 9.365, 5.372], [7.964, 10.041, 9.955], [6.982, 0.121, 6.786], [3.695, 6.401, 12.97], [4.685, 3.823, 10.187], [2.14, 1.703, 5.662], [8.268, 3.798, 11.994], [5.063, 6.665, 12.161], [4.805, 9.402, 8.587], [7.857, 9.764, 5.718], [8.976, 3.367, 9.2], [9.891, 7.863, 13.704], [8.753, 5.523, 7.59], [1.642, 5.239, 5.176], [2.747, 0.719, 12.039], [5.622, 3.816, 5.911], [9.032, 7.354, 5.755], [8.516, 5.862, 6.026], [7.7, 0.664, 11.094], [4.952, 2.414, 6.26], [0.913, 9.528, 10.224], [9.152, 8.893, 6.183], [4.192, 6.049, 5.754], [2.104, 0.169, 5.11], [2.278, 7.878, 5.069], [9.487, 4.816, 5.164], [2.626, 2.292, 9.614], [0.044, 8.876, 11.414], [5.515, 5.344, 6.427], [2.284, 7.912, 8.151], [5.148, 9.592, 10.16], [2.138, 6.531, 7.329], [2.01, 1.713, 7.298], [8.989, 10.358, 8.751], [9.982, 7.536, 12.103], [0.772, 4.883, 10.963], [7.885, 3.496, 10.428], [3.814, 0.082, 8.178], [1.738, 9.137, 7.254], [0.184, 5.152, 9.471], [7.088, 7.949, 14.914], [5.0, 6.362, 10.569], [3.996, 10.301, 12.517], [5.302, 9.683, 11.774], [0.465, 4.179, 5.589], [3.65, 2.209, 5.312], [5.559, 8.207, 12.368], [7.327, 10.126, 23.886], [2.079, 3.115, 23.904], [8.147, 8.224, 19.933], [2.079, 10.12, 23.892], [4.522, 6.612, 23.953], [5.133, 8.534, 19.323], [5.952, 3.115, 22.412], [9.766, 3.119, 23.95], [7.326, 3.123, 23.88], [0.706, 10.121, 22.42], [9.768, 6.622, 23.944], [8.494, 5.601, 14.46], [5.102, 9.47, 17.487], [8.665, 10.499, 19.647], [8.549, 3.44, 19.822], [7.56, 1.69, 19.878], [6.833, 4.924, 19.584], [2.079, 6.622, 23.902], [4.523, 3.11, 23.948], [0.708, 3.122, 22.429], [10.156, 4.778, 19.843], [8.865, 9.717, 16.717], [10.092, 4.87, 22.134], [2.991, 9.108, 16.788], [2.115, 8.368, 21.94], [6.463, 1.333, 18.235], [1.012, 10.227, 20.31], [0.802, 6.472, 20.295], [7.363, 8.37, 21.935], [8.911, 5.4, 16.576], [10.09, 8.371, 22.128], [0.764, 1.495, 18.254], [2.118, 4.873, 21.947], [8.621, 8.37, 23.517], [3.371, 1.363, 23.525], [10.018, 10.277, 18.16], [3.501, 2.471, 18.693], [7.365, 4.878, 21.931], [2.071, 1.476, 19.828], [4.522, 10.113, 23.95], [8.405, 7.266, 11.859], [9.768, 10.12, 23.943], [8.618, 1.37, 23.514], [7.362, 1.371, 21.928], [3.886, 4.824, 15.726], [9.853, 3.894, 15.574], [10.091, 1.374, 22.13], [4.835, 1.364, 22.129], [3.649, 0.078, 19.378], [0.885, 3.156, 20.326], [4.84, 4.866, 22.138], [3.371, 8.362, 23.526], [9.184, 0.939, 11.657], [7.153, 2.065, 16.392], [8.618, 4.87, 23.517], [1.466, 8.294, 19.698], [5.953, 10.116, 22.418], [9.94, 8.409, 19.165], [5.976, 6.781, 20.228], [1.595, 8.976, 15.343], [2.115, 1.375, 21.94], [4.839, 8.364, 22.135], [7.335, 4.793, 17.638], [7.328, 6.622, 23.896], [9.777, 7.137, 16.555], [0.709, 6.621, 22.426], [5.958, 6.616, 22.423], [3.374, 4.864, 23.53], [7.008, 9.172, 16.424], [6.163, 9.886, 20.33], [3.251, 7.914, 18.785], [8.548, 6.17, 19.847], [1.972, 3.68, 17.084], [3.933, 7.644, 15.712], [9.41, 2.174, 13.916], [0.347, 3.484, 11.714], [7.609, 6.925, 13.514], [3.366, 0.554, 16.638], [6.078, 3.149, 20.302], [4.681, 4.914, 18.409], [0.892, 1.693, 15.571], [10.438, 1.88, 12.521], [0.39, 7.692, 15.211], [3.292, 6.313, 14.76], [10.238, 4.605, 17.91], [9.06, 1.95, 17.201], [6.237, 5.862, 12.951], [5.077, 2.648, 16.685], [6.64, 0.425, 15.594], [0.337, 2.751, 16.758], [3.872, 3.853, 17.278], [7.11, 3.294, 14.82], [8.486, 3.754, 13.83], [1.302, 9.264, 17.882], [1.42, 0.884, 12.937], [4.506, 0.911, 17.957], [7.014, 8.17, 18.312], [1.507, 6.265, 14.949]]}, "structure_after_r2SCAN": {"cell_angstrom": [10.5, 10.5, 29.0], "elements": "Si O O Si O O O O O O O O O O Si O O O O Si O Si O Si O O O Si O O Si O Si Si O O O O O Si O O Si Si Si Si Si O O O O O O Si Si O O O Si Si Si Si O O O O O O Si Si O O O O Hf O O Hf Hf O O Hf O O O O O Hf Hf O O Hf Hf O O Hf O O O O O Hf O O O Hf Hf Hf O O Hf O O O Hf O O O O O O O O Hf O Hf Hf Hf Hf O O O O O O O O Hf Hf Hf Hf O O O O O O O Ti O O O O Ti Ti Ti O O O O O W W O Ti O O Ti O O", "tags": "10011111001101001000000010101101100110010001010000011001001111001111100122122122222111111222112121112121222112121222112211221121211122121222111111111111111111111111111111", "positions_angstrom": [[5.523, 5.119, 9.66], [6.033, 1.217, 6.084], [3.886, 8.082, 8.4], [3.27, 3.326, 10.691], [2.187, 10.435, 10.722], [0.416, 6.23, 11.829], [10.495, 0.11, 9.368], [7.05, 4.782, 9.991], [4.447, 2.524, 7.81], [1.002, 2.716, 5.047], [3.363, 2.276, 11.926], [7.167, 2.073, 10.491], [8.086, 0.843, 7.77], [1.474, 8.174, 9.513], [3.244, 1.565, 8.34], [6.092, 9.52, 7.616], [2.405, 4.688, 10.853], [9.304, 9.105, 7.819], [6.905, 5.936, 5.812], [1.547, 9.244, 5.651], [5.449, 5.414, 8.063], [9.769, 4.477, 8.28], [0.288, 3.91, 7.18], [2.596, 6.413, 5.774], [6.604, 0.102, 12.128], [10.462, 9.365, 5.372], [7.995, 10.07, 9.976], [6.982, 0.121, 6.786], [3.746, 6.455, 13.026], [4.705, 3.83, 10.19], [2.14, 1.703, 5.662], [8.308, 3.841, 12.018], [5.114, 6.692, 12.204], [4.805, 9.402, 8.587], [7.857, 9.764, 5.718], [8.996, 3.368, 9.215], [10.047, 7.927, 13.732], [8.753, 5.523, 7.59], [1.642, 5.239, 5.176], [2.749, 0.749, 12.044], [5.622, 3.816, 5.911], [9.032, 7.354, 5.755], [8.516, 5.862, 6.026], [7.72, 0.681, 11.124], [4.952, 2.414, 6.26], [0.924, 9.552, 10.218], [9.152, 8.893, 6.183], [4.192, 6.049, 5.754], [2.104, 0.169, 5.11], [2.278, 7.878, 5.069], [9.487, 4.816, 5.164], [2.631, 2.313, 9.605], [0.063, 8.906, 11.412], [5.515, 5.344, 6.427], [2.284, 7.912, 8.151], [5.16, 9.604, 10.156], [2.138, 6.531, 7.329], [2.01, 1.713, 7.298], [8.997, 10.366, 8.748], [10.048, 7.574, 12.142], [0.794, 4.917, 10.94], [7.915, 3.515, 10.452], [3.814, 0.082, 8.178], [1.738, 9.137, 7.254], [0.18, 5.185, 9.46], [7.201, 8.092, 14.993], [5.056, 6.354, 10.617], [4.003, 10.329, 12.505], [5.306, 9.709, 11.765], [0.465, 4.179, 5.589], [3.65, 2.209, 5.312], [5.58, 8.243, 12.373], [7.448, 10.33, 23.975], [2.2, 3.319, 23.992], [8.265, 8.434, 20.018], [2.2, 10.324, 23.98], [4.644, 6.816, 24.041], [5.25, 8.706, 19.406], [6.072, 3.319, 22.501], [9.888, 3.323, 24.038], [7.448, 3.326, 23.968], [0.827, 10.324, 22.508], [9.889, 6.826, 24.032], [8.574, 5.717, 14.531], [5.217, 9.646, 17.579], [8.768, 10.692, 19.736], [8.673, 3.642, 19.927], [7.685, 1.896, 19.97], [6.963, 5.119, 19.684], [2.2, 6.826, 23.991], [4.644, 3.314, 24.036], [0.83, 3.326, 22.517], [10.282, 4.985, 19.924], [8.958, 9.873, 16.831], [10.213, 5.074, 22.223], [3.1, 9.301, 16.867], [2.236, 8.572, 22.028], [6.587, 1.518, 18.33], [1.119, 10.435, 20.392], [0.92, 6.678, 20.378], [7.484, 8.574, 22.023], [9.022, 5.561, 16.647], [10.211, 8.575, 22.217], [0.898, 1.69, 18.33], [2.239, 5.076, 22.035], [8.742, 8.574, 23.605], [3.492, 1.567, 23.614], [10.127, 10.483, 18.244], [3.615, 2.663, 18.786], [7.486, 5.082, 22.019], [2.175, 1.681, 19.91], [4.643, 10.316, 24.039], [8.458, 7.323, 11.949], [9.889, 10.324, 24.031], [8.739, 1.574, 23.602], [7.483, 1.575, 22.017], [4.029, 5.056, 15.868], [9.944, 4.038, 15.661], [10.212, 1.577, 22.218], [4.956, 1.567, 22.217], [3.748, 0.274, 19.462], [0.998, 3.36, 20.413], [4.962, 5.07, 22.226], [3.492, 8.566, 23.614], [9.169, 0.949, 11.765], [7.291, 2.228, 16.485], [8.74, 5.074, 23.606], [1.576, 8.502, 19.776], [6.074, 10.32, 22.506], [10.056, 8.614, 19.251], [6.096, 6.971, 20.327], [1.678, 9.166, 15.431], [2.236, 1.579, 22.029], [4.96, 8.568, 22.223], [7.469, 4.937, 17.734], [7.449, 6.825, 23.984], [9.878, 7.297, 16.608], [0.83, 6.825, 22.514], [6.078, 6.82, 22.511], [3.495, 5.067, 23.619], [7.12, 9.32, 16.509], [6.268, 10.065, 20.41], [3.361, 8.117, 18.865], [8.67, 6.373, 19.938], [2.1, 3.875, 17.172], [4.043, 7.859, 15.747], [9.56, 2.341, 13.983], [0.366, 3.514, 11.672], [7.653, 7.021, 13.593], [3.506, 0.739, 16.719], [6.202, 3.34, 20.389], [4.804, 5.097, 18.538], [1.06, 1.912, 15.633], [10.466, 1.935, 12.533], [0.509, 7.852, 15.276], [3.4, 6.488, 14.843], [10.348, 4.786, 17.988], [9.199, 2.084, 17.292], [6.291, 5.936, 13.043], [5.211, 2.845, 16.785], [6.77, 0.592, 15.709], [0.473, 2.945, 16.827], [4.01, 4.043, 17.385], [7.22, 3.41, 14.874], [8.566, 3.875, 13.858], [1.411, 9.467, 17.958], [1.433, 0.913, 12.958], [4.631, 1.101, 18.057], [7.133, 8.337, 18.396], [1.624, 6.415, 15.084]]}, "run_times": ["melt and quench of 2 cells with the learned potential PET-MAD, 64 runs (170 atoms): 3,708 to 6,446 s each on 4 vCPUs (AMD EPYC).", "r²SCAN relaxation, 128 runs (170 atoms): 111 to 1,023 s each on 16 vCPUs (AMD EPYC, Intel Xeon).", "HSE06 single point, 4 runs (170 atoms): 633 to 946 s each on 16 vCPUs (AMD EPYC, Intel Xeon)."]}